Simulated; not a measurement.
{"formula": "La3GeN", "space_group": "P4/mbm", "property": "relaxed structure and formation energy", "method": {"name": "r²SCAN+rVV10", "program": "dft", "known_error": "On compounds with a large volume per atom in our tests, it missed measured formation enthalpies by 0.06 eV per atom and volumes by 1.7% on average. Its competing phases and elements may have used any of our builds. Put on one zero, their energies agreed within 0.13 meV per atom in nine of ten, but about one magnetic run in fifty ended in another state."}, "notes": ["The hull is built from a list of measured and predicted phases of these elements, in the same method. Most of those were relaxed by a learned potential and then loosely by DFT, which in a few left the potential's cell as it was.", "The states at the Fermi level are averaged over about 0.1 eV.", "A label such as La1 counts that element's sites, in the structure's order.", "The formation energy is relative to double hcp La, diamond Ge and N₂ molecules."], "caution": "Some of these results are doubtful; see the notes after them.", "values": {"formation_energy_eV_per_atom": -1.079, "energy_above_hull_meV_per_atom": 25, "cohesive_energy_eV_per_atom": 5.39, "band_gap_eV": 0.0, "states_at_fermi_level_per_eV_per_atom": 0.6, "unenhanced_sommerfeld_coefficient_mJ_per_K2_per_mol_of_atoms": 1.4, "density_g_per_cm3": 6.66, "volume_Å3_per_atom": 25.11, "magnetic_order": "ferromagnetic", "kind_of_order_is_decided_in_this_method": false, "net_moment_μB_per_formula_unit": 0.9, "dimensions_of_bonding": 3, "is_polar": false, "nearest_neighbours_Å": {"La–N": 2.52, "La–Ge": 3.2}, "neighbours": {"La1": "2 N at 2.62 Å (180° apart), 4 Ge at 3.46 Å and 8 La at 3.63 Å", "La2": "2 N at 2.52 Å (152° apart), 4 Ge (2 at 3.20 and 2 at 4.02 Å) and 9 La (4 at 3.57, 4 at 3.63 and 1 at 3.69 Å)", "Ge": "12 La (4 at 3.20, 4 at 3.46 and 4 at 4.02 Å)", "N": "6 La (4 at 2.52 and 2 at 2.62 Å) [NLa₆ octahedron]"}, "lowest_mixture_of_other_formulas": [{"formula": "La4Ge3", "space_group": "I-43d", "share_of_atoms": 0.467, "formation_energy_eV_per_atom": -0.979, "structure_is_by_analogy": true}, {"formula": "La4N3", "space_group": "R-3m", "share_of_atoms": 0.467, "formation_energy_eV_per_atom": -1.388, "structure_is_from": "OQMD"}, {"formula": "La", "share_of_atoms": 0.067}], "energy_above_that_mixture_meV_per_atom": 25}, "structure": {"cell": {"a": 6.929, "c": 5.23}, "sites": [["La", "2a", 0, 0, 0], ["La", "4h", 0.1883, 0.6883, 0.5], ["Ge", "2d", 0, 0.5, 0], ["N", "2b", 0, 0, 0.5]], "relaxed_in": "r²SCAN+rVV10", "before_relaxation": {"source": "a calculated one from the Open Quantum Materials Database", "space_group": "P4/mbm", "cell": {"a": 7.046, "c": 5.075}, "sites": [["La", "2a", 0, 0, 0], ["La", "4h", 0.2112, 0.7112, 0.5], ["Ge", "2d", 0, 0.5, 0], ["N", "2b", 0, 0, 0.5]]}}, "notes_on_the_results": {"notes": ["DFT reaches this structure both by itself and after a learned potential has taken the relaxation's first steps. No distortion of lower symmetry was looked for, except any that an order of spins or orbitals brings, so the crystal may be unstable against one.", "An estimate puts this formula's other structure higher. It rests on a stored DFT result in the DFT code's r²SCAN, shifted by a fit to the scale of the DFT code's r²SCAN+rVV10. Only the shift depends on a structure that a learned potential relaxed. The nearest is in space group Pm-3m, and is estimated to lie about 10 meV per atom higher.", "The relaxed crystal is itself among the listed phases, one from OQMD.", "The magnetic order is undecided, since the lowest states are too close to rank with confidence. DFT often gives a metal weak moments that the real one lacks, so this one's may not be real."]}, "run_times": {"relaxation_and_ground_state": ["The learned potential PET-MAD, first guess at the structure, which DFT may not use (10 atoms): 9 s on 4 vCPUs (AMD EPYC).", "r²SCAN+rVV10 single point, 7 runs (10 atoms): from 9 s (175 k-points, light settings) to 21 s (350 k-points) on 4 vCPUs (AMD EPYC), summing to 2.1 min.", "r²SCAN+rVV10 single point, 6 runs (spin-polarised): from 8 s (20 atoms, 64 k-points, light settings) to 22 s (10 atoms, 175 k-points, light settings) on 16 vCPUs (AMD EPYC), summing to 92 s.", "r²SCAN+rVV10 relaxation, 6 runs (10 atoms): from 11 s (54 k-points, spin-polarised, 4 steps) to 25 s (350 k-points, spin-polarised, 5 steps) on 16 vCPUs (AMD EPYC), summing to 93 s.", "r²SCAN+rVV10 single point with band energies (10 atoms, 350 k-points, bands at 108 k-points, spin-polarised): 27 s on 16 vCPUs (AMD EPYC).", "Together these used 65 vCPU-minutes."]}}